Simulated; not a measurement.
{"formula": "UCu4Al8", "space_group": "I4/mmm", "property": "vacancy", "of": {"defect": "U vacancy", "charge": 0}, "method": {"name": "r²SCAN supercell, relaxed in a fixed cell", "program": "dft", "known_error": "In 25 pure metals the vacancy's energy was 0.3 eV from the measured one on average and up to 1.1 eV off; no alloy or metallic compound was checked, and of magnetic compounds only two oxides, whose O vacancies were 0.3 and 0.9 eV too high."}, "notes": ["It is in an antiferromagnetic supercell of 78 atoms that repeats every 9.8 Å.", "In the compound the chemical potential of U is at most its element's, and wherever it is lower, the vacancy costs less by as much.", "The values leave out spin–orbit coupling.", "The remaining notes are on the crystal's structure and ground state.", "A partly filled 5f shell has several states in r²SCAN, and a calculation can end in one that is up to 0.1 eV per atom above the lowest, with another gap and another ranking of the magnetic orders. In our tests, r²SCAN's volumes for metals with moments on uranium ran from 4% too small to 7% too large.", "DFT can miss strong correlation in the 5f bands of uranium, so the real states at the Fermi level may be quite different.", "r²SCAN can give a metal moments that are too large, or that the real one lacks, and can choose the wrong order."], "caution": "Some of these results are doubtful; see the notes after them.", "structure": {"cell": {"a": 8.783, "c": 5.081}, "sites": [["U", "2a", 0, 0, 0], ["Cu", "8f", 0.25, 0.25, 0.25], ["Al", "8i", 0.3477, 0, 0], ["Al", "8j", 0.2817, 0.5, 0]], "relaxed_in": "r²SCAN", "starting_structure": "a calculated one from the Materials Project"}, "values": {"formation_energy_with_its_atom_put_in_its_element_eV": 1.98, "the_same_with_no_atom_moved_eV": 2.19, "element_as": "α-U (space group Cmcm)", "change_of_net_moment_muB": 3.0}, "ground_state": {"method": "r²SCAN", "program": "dft", "energy_above_hull_meV_per_atom": 0, "magnetic_order": "antiferromagnetic"}, "notes_on_the_results": {"notes": ["Relaxing moves the nearest atoms: 12 Al by 0.01 to 0.14 Å inwards; 8 Cu by 0.01 Å inwards on average.", "A learned potential (PET-OMat) gave DFT its first guess, and found no other low minimum by pushing the atoms around this vacancy.", "The supercell may have ended in another state of the 5f electrons than the perfect crystal, which would shift this energy.", "The remaining notes are on the crystal's structure and ground state.", "Learned potentials relaxed some other structures of this formula and put them higher, and DFT didn't calculate them, so one may still be lower.", "The ground state's moments on uranium are the spins alone, without the orbital moments that spin–orbit coupling brings. The real moments on uranium, and their order, may be quite different, and in many such metals they vanish.", "In its magnetic order, a distortion strains the crystal by up to 0.2%, which is averaged out in the structure that is given."]}, "run_times": {"this_property": ["The learned potential PET-OMat, relaxations of a supercell with a vacancy (77 atoms, 1 defect position): 41 s on 16 vCPUs (AMD EPYC).", "r²SCAN relaxation in a fixed cell, 2 runs (16 k-points, spin-polarised, 4 steps): 53 s (77 atoms) and 58 s (78 atoms) on 16 vCPUs (AMD EPYC).", "r²SCAN single point, 4 runs (spin-polarised): from 11 s (26 atoms, 48 k-points) to 3.2 min (77 atoms, 128 k-points) on 16 vCPUs (AMD EPYC), summing to 4.9 min.", "Together these used 2.0 vCPU-hours.", "Its runs, timed or not, include those on the perfect crystal, but not any shared ones behind its element's energy."]}}